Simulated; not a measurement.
{"formula": "ZrV3O9", "space_group": "Cc", "property": "surface energy and band edges", "of": {"face": "(1 1 0)", "terminations": ["O, with O at 0.37 Å, O at 0.52 Å and ZrVO at 1.07 Å beneath it as cut", "V, with O at 0.26 Å beneath it as cut"]}, "method": {"name": "r²SCAN+U (U = 1 eV on V) on a slab, with HSE06 for the band edges that are marked so", "program": "dft", "known_error": "We haven't tested such a face's values against measurement."}, "notes": ["The slab was started in the crystal's magnetic order, and no other was tried at the face.", "The moments are sizes, for each element's outermost atoms, however deep those lie. Each is within a sphere whose radius is about 0.4 of its atom's shortest bond, so a change in that bond at the face changes the value by that alone.", "The cut breaks 4.2 V–O (1.68 to 1.84 Å) and 2.8 Zr–O (2.07 to 2.12 Å) bonds per nm², for the two new faces together.", "The slab's two sides differ, so its energy and stress are their means, and any pair of numbers is in the order of the terminations.", "The slab is bare and stoichiometric. A learned potential (PET-OMat) chose its cut and starting positions, from which r²SCAN+U relaxed it, with its middle held. A reconstruction may have been missed.", "The remaining notes are on the crystal's structure and ground state.", "r²SCAN+U can choose the wrong magnetic order, or give one to a crystal that really has none.", "A U can give moments to a compound with one d electron that really has none, as it does the metal SrVO₃, and VO₂, whose ions really pair."], "caution": "Some of these results are doubtful; see the notes after them.", "structure": {"cell": {"a": 14.614, "b": 7.177, "c": 10.494, "beta": 126.59}, "sites": [["Zr", "4a", 0, 0.2435, 0], ["V", "4a", 0.129, 0.4064, 0.8186], ["V", "4a", 0.2542, 0.0427, 0.7554], ["V", "4a", 0.3637, 0.3983, 0.6741], ["O", "4a", 0.0266, 0.3528, 0.8423], ["O", "4a", 0.0914, 0.4563, 0.1613], ["O", "4a", 0.145, 0.0805, 0.1013], ["O", "4a", 0.2009, 0.1934, 0.822], ["O", "4a", 0.2461, 0.4896, 0.5034], ["O", "4a", 0.3241, 0.1718, 0.6957], ["O", "4a", 0.3489, 0.1059, 0.3998], ["O", "4a", 0.4028, 0.4698, 0.3316], ["O", "4a", 0.4698, 0.3779, 0.655]], "relaxed_in": "r²SCAN+U (U = 1 eV on V)", "starting_structure": "a calculated one from the Alexandria database", "slab": {"atoms": 78, "thickness_A": 18.4, "surface_cell": {"a": 8.14, "b": 9.22, "gamma": 105.9}}}, "values": {"mean_surface_energy_J_per_m2": 0.66, "ionisation_energy_eV": null, "electron_affinity_eV": null, "mean_tensile_surface_stress_averaged_over_directions_N_per_m": 0.1, "outer_atoms_move_out_from_slab_middle_A": [{"O": 0.04}, {"V": -0.82}], "moment_within_spheres_of_topmost_atoms_μB": [{"V": 0.0}, {"V": 1.27}], "their_moment_within_spheres_in_the_crystal_μB": [{"V": 0.13}, {"V": 0.13}]}, "ground_state": {"method": "r²SCAN+U", "program": "dft", "energy_above_hull_meV_per_atom": 50, "magnetic_order": "ferromagnetic", "kind_of_order_is_decided_in_this_method": false}, "notes_on_the_results": {"notes": ["Those differ slightly, which adds to the error of any difference between the runs, and can by itself fail a check.", "Once relaxed, the slab seems to have an electric field inside, which tilts its levels from one face to the other. So its levels are unreliable, and aren't given as values.", "Relaxing forms new V–O bonds of 1.74 Å in place of severed ones.", "It moves O atoms by up to 2.7 Å, so the values are of a face that has rearranged, and may no longer end as it was cut.", "The surface stress isn't converged with thickness: a thinner slab gives 0.4 N/m.", "In the slab's middle, the orbitals that have a U started from the crystal's own filling. Near its faces they went on from a thinner slab's, which had started from that too. The free atoms were slightly shaken. Some or all of the outer V ions ended in another filling than the crystal's. The outer ions' other fillings weren't searched, and one may lie lower.", "Another cut of this face, which the learned potential puts about as low or lower, wasn't calculated to the end or failed a check.", "The remaining notes are on the crystal's structure and ground state.", "The magnetic order is undecided, since the lowest states are too close to rank with confidence."]}, "run_times": {"this_property": ["The learned potential PET-OMat, first guess at the structure, which DFT may not use (26 atoms): 19 s on 4 vCPUs (AMD EPYC).", "The learned potential PET-OMat, screening and relaxations of candidate slabs, 5 runs: from 90 s (at most 96 atoms, 1 face) to 6.9 min (at most 96 atoms, 12 faces) on 16 vCPUs, summing to 17 min.", "r²SCAN+U single point, 2 runs (130 atoms, spin-polarised, cell with vacuum): 12 min (12 k-points) and 30 min (35 k-points) on 32 vCPUs (AMD EPYC).", "r²SCAN+U single point, 18 runs (spin-polarised): from 29 s (52 atoms, 4 k-points, cell with vacuum) to 19 min (78 atoms, 42 k-points, cell with vacuum) on 16 vCPUs (AMD EPYC), summing to 1.7 h.", "r²SCAN+U relaxation in a fixed cell, 8 runs (spin-polarised): from 2.5 min (26 atoms, 96 k-points, 8 steps) to 8.3 min (52 atoms, 9 k-points, cell with vacuum, 18 steps) on 16 vCPUs (AMD EPYC), summing to 41 min.", "r²SCAN+U single point with band energies, 2 runs (spin-polarised): 23 s (26 atoms, 45 k-points, bands at 1 k-point) and 5.0 min (78 atoms, 16 k-points, bands at 17 k-points, cell with vacuum) on 16 vCPUs (AMD EPYC).", "r²SCAN+U single point with band energies (26 atoms, 18 k-points, bands at 1 k-point, spin-polarised): 32 s on 4 vCPUs (AMD EPYC).", "HSE06 single point with band energies (26 atoms, 18 k-points, bands at 2 k-points, spin-polarised): 75 s on 16 vCPUs (AMD EPYC).", "HSE06 single point (52 atoms, 4 k-points, spin-polarised, cell with vacuum): 77 min on 16 vCPUs (AMD EPYC).", "r²SCAN+U single point (78 atoms, 12 k-points, spin-polarised, cell with vacuum): 34 min on 16 vCPUs (AMD EPYC).", "Together these used 97 vCPU-hours.", "These runs were for 5 cuts of its faces together."]}}